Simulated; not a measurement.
{"formula": "Cs2SnBr6", "space_group": "Fm-3m", "property": "phonon spectrum", "method": {"name": "harmonic phonons by finite displacements in r²SCAN+rVV10", "program": "The DFT code for the forces and phonopy 4.13 for the interpolation, with our own scripts for the force constants and sums", "known_error": "In our tests of r²SCAN on insulators without moments, the highest optical frequency at Γ, without any longitudinal shift, was typically 1.3% from the measured one (91 crystals) and the entropy at 298 K 1.2% (62), with nine in ten within about 6 and 4%, but one soft polar mode was 30% too low."}, "notes": ["The force constants are from frozen waves at 6 distinct wavevectors, on a superlattice that is at least 21 Å across.", "The LO–TO splitting is from Born charges and ε∞ found by perturbation theory with r²SCAN.", "The optical frequencies at Γ are without the shift of the longitudinal modes.", "The sums over the modes are given whether or not the crystal survives to each temperature, and leave out anharmonicity and thermal expansion.", "An instability between the calculated wavevectors could be missed, as could a weak one to a uniform strain.", "The Debye temperature is that of a Debye spectrum with the same mean frequency, and can lie far from the usual one, which rests on the sound waves.", "The dispersion's lines are in the reciprocal axes of the conventional cell, and run from Γ up to the wave that doubles the primitive cell. A point with * is interpolated, which is least sure for the lowest branches, and can make a real mode imaginary. At ζ = 0 the longitudinal modes have their shift for that direction.", "The values leave out spin–orbit coupling.", "The remaining notes are on the crystal's structure and ground state.", "The gap of a halide in r²SCAN+rVV10 is typically 25 to 35% too narrow, by our tests."], "structure": {"cell": {"a": 10.778}, "sites": [["Cs", "8c", 0.25, 0.25, 0.25], ["Sn", "4a", 0, 0, 0], ["Br", "24e", 0.2434, 0, 0]], "relaxed_in": "r²SCAN+rVV10", "starting_structure": "a calculated one from the Materials Project"}, "values": {"has_imaginary_modes": false, "highest_frequency_cm-1": 230, "optical_frequencies_at_gamma_cm-1": [39, 39, 39, 49, 49, 49, 58, 58, 58, 76, 76, 76, 107, 107, 107, 114, 114, 114, 139, 139, 183, 211, 211, 211], "highest_longitudinal_frequency_at_gamma_cm-1": 229, "frequencies_at_zone_boundary_cm-1": {"L": [25, 25, 38, 38, 47, 52, 53, 56, 56, 58, 58, 60, 72, 81, 81, 103, 103, 104, 109, 109, 119, 147, 147, 180, 204, 204, 230], "X": [37, 37, 40, 40, 41, 50, 52, 56, 56, 62, 62, 62, 78, 80, 80, 100, 100, 107, 111, 111, 112, 139, 161, 179, 210, 210, 212]}, "dispersion_cm-1": {"(ζ, 0, 0)": {"ζ = 0": [0, 0, 0, 39, 39, 39, 49, 49, 49, 58, 58, 66, 76, 76, 76, 107, 107, 107, 114, 114, 119, 139, 139, 183, 211, 211, 229], "ζ = 1/2": [23, 23, 33, 40, 43, 43, 50, 51, 51, 59, 59, 66, 77, 78, 78, 104, 104, 107, 112, 112, 115, 139, 150, 181, 210, 210, 221], "ζ = 1": [37, 37, 40, 40, 41, 50, 52, 56, 56, 62, 62, 62, 78, 80, 80, 100, 100, 107, 111, 111, 112, 139, 161, 179, 210, 210, 212]}, "(ζ, ζ, 0)": {"ζ = 0": [0, 0, 0, 39, 39, 39, 49, 49, 49, 58, 58, 66, 76, 76, 76, 107, 107, 107, 114, 114, 119, 139, 139, 183, 211, 211, 229], "ζ = 1/2": [23, 33, 40, 43, 43, 46, 52, 52, 57, 58, 60, 62, 76, 78, 81, 103, 104, 104, 109, 112, 116, 146, 147, 180, 204, 211, 224], "ζ = 1": [37, 37, 40, 40, 41, 50, 52, 56, 56, 62, 62, 62, 78, 80, 80, 100, 100, 107, 111, 111, 112, 139, 161, 179, 210, 210, 212]}, "(ζ, ζ, ζ)": {"ζ = 0": [0, 0, 0, 39, 39, 39, 49, 49, 49, 58, 58, 66, 76, 76, 76, 107, 107, 107, 114, 114, 119, 139, 139, 183, 211, 211, 229], "ζ = 1/4*": [16, 16, 32, 41, 41, 43, 50, 50, 51, 59, 59, 66, 74, 79, 79, 105, 105, 106, 111, 111, 119, 143, 143, 181, 208, 208, 229], "ζ = 1/2": [25, 25, 38, 38, 47, 52, 53, 56, 56, 58, 58, 60, 72, 81, 81, 103, 103, 104, 109, 109, 119, 147, 147, 180, 204, 204, 230]}}, "density_of_states": {"bin_width_cm-1": 20, "percent_of_modes": [1, 10, 28, 14, 3, 22, 0, 7, 2, 1, 9, 2]}, "mean_frequency_cm-1": 95, "mean_frequency_by_element_cm-1": {"Cs": 53, "Sn": 149, "Br": 100}, "debye_temperature_of_the_mean_frequency_K": 182, "widest_gap_cm-1": 21, "branch_groups": [{"branches": 15, "range_cm-1": [0, 81], "kinetic_energy_percent": {"Br": 56, "Cs": 39}}, {"branches": 6, "range_cm-1": [100, 119], "kinetic_energy_percent": {"Br": 88, "Sn": 10}}, {"branches": 2, "range_cm-1": [139, 161], "kinetic_energy_percent": {"Br": 99}}, {"branches": 1, "range_cm-1": [179, 183], "kinetic_energy_percent": {"Br": 100}}, {"branches": 3, "range_cm-1": [204, 230], "kinetic_energy_percent": {"Sn": 54, "Br": 46}}], "zero_point_energy_meV_per_atom": 17.6, "vibrational_free_energy_meV_per_atom": {"50 K": 15, "100 K": 6, "200 K": -27, "298 K": -73, "600 K": -256, "1000 K": -560}, "vibrational_entropy_J_per_K_mol_atoms": {"50 K": 11.3, "100 K": 23.8, "200 K": 39.5, "298 K": 49.1, "600 K": 66.3, "1000 K": 79.0}, "isochoric_heat_capacity_J_per_K_mol_atoms": {"50 K": 14.8, "100 K": 20.9, "200 K": 23.7, "298 K": 24.4, "600 K": 24.8, "1000 K": 24.9}, "isochoric_specific_heat_at_298_K_J_per_g_K": 0.254, "mean_on_site_force_constant_N_per_m": {"Cs": 23, "Sn": 193, "Br": 60}, "rms_displacement_along_one_axis_at_298_K_Å": {"Cs": 0.167, "Sn": 0.131, "Br": 0.16}, "rms_displacement_along_one_axis_at_0_K_Å": {"Cs": 0.052, "Sn": 0.04, "Br": 0.054}}, "measured": ["Measured: highest zone-centre phonon 222 cm⁻¹ (298 K, nu3 (t1u) mode)."], "ground_state": {"method": "r²SCAN+rVV10", "program": "dft", "energy_above_hull_meV_per_atom": 0, "magnetic_order": "none"}, "notes_on_the_results": {"notes": ["The zone's boundary is listed only where a wave doubles the cell. The softest mode there has 57% of its kinetic energy on Br, 26% on Cs and 17% on Sn, and moves the atoms mostly across the wavevector. Sn moves furthest."]}, "run_times": {"this_property": ["r²SCAN+rVV10 single point, 5 runs (9 atoms, 4×4×4 k-mesh): 8 to 24 s each on 4 vCPUs (AMD EPYC), summing to 92 s.", "r²SCAN+rVV10 single point, 18 runs: from 8 s (18 atoms, 32 k-points) to 24 s (36 atoms, 16 k-points) on 16 vCPUs (AMD EPYC), summing to 5.2 min.", "r²SCAN DFPT permittivity and Born charges with their ground state (9 atoms, 4×4×4 k-mesh, further k-points of its own for the field's response): 35 s on 4 vCPUs (AMD EPYC).", "phonopy, phonon spectrum and thermal properties from given force constants (9 atoms): 2 s on 4 vCPUs (AMD EPYC).", "phonopy, phonon density of states from given force constants (9 atoms): 2 s on 4 vCPUs (AMD EPYC).", "phonopy, phonon dispersion from given force constants (9 atoms): 2 s on 4 vCPUs (AMD EPYC).", "Together these used 92 vCPU-minutes."]}}